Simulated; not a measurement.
{"formula": "BiMn2GaS6", "space_group": "P2_1/m", "property": "Bader charges", "method": {"name": "r²SCAN, with Bader's analysis of the density", "program": "our DFT code", "known_error": "In our tests on over 100 crystals, our DFT code's and VASP's mean charges of an element differed by 0.01 e in the median, and by about 0.3 e at most, in perchlorates, where our DFT code's match a calculation with all the electrons."}, "notes": ["Sites are numbered by element in the order of the structure's list, and are given only where an element's atoms differ by 0.05 e or more.", "A Bader charge is not an oxidation state: in a salt it's usually smaller, and in an alloy it also counts how the atoms share the space.", "Our own script averages the atoms' charges, and gives any maximum of the density on a bond between two like atoms of a non-metal or metalloid to those atoms.", "Electrons between the atoms, as in an electride, count as an atom's unless the density has a maximum there.", "The values leave out spin–orbit coupling.", "The remaining notes are on the crystal's structure and ground state.", "Without a U, r²SCAN can turn an insulating sulfide or selenide with moments into a metal, as r²SCAN did GaV₄S₈ in our tests, though most such metals had no gap in HSE06 either.", "r²SCAN can give a metal moments that are too large, or that the real one lacks, and can choose the wrong order."], "structure": {"cell": {"a": 11.08, "b": 3.717, "c": 11.636, "beta": 115.9}, "sites": [["Bi", "2e", 0.0796, 0.25, 0.3716], ["Mn", "2e", 0.2455, 0.25, 0.77], ["Mn", "2e", 0.4605, 0.25, 0.3652], ["Ga", "2e", 0.6415, 0.25, 0.8948], ["S", "2e", 0.0393, 0.25, 0.8014], ["S", "2e", 0.2677, 0.25, 0.1585], ["S", "2e", 0.4395, 0.25, 0.7125], ["S", "2e", 0.6378, 0.25, 0.5664], ["S", "2e", 0.6451, 0.25, 0.0872], ["S", "2e", 0.8566, 0.25, 0.3963]], "relaxed_in": "r²SCAN", "starting_structure": "a calculated one from the Open Quantum Materials Database"}, "values": {"mean_charges_e": {"Bi": 1.32, "Mn": 1.34, "Ga": 1.32, "S": -0.89}, "charges_of_unlike_sites_e": {"S1": -0.82, "S2": -0.87, "S3": -0.91, "S4": -0.88, "S5": -0.9, "S6": -0.94}, "mean_basin_volumes_Å3": {"Bi": 22.8, "Mn": 10.3, "Ga": 12.6, "S": 26.1}}, "ground_state": {"method": "r²SCAN", "program": "our DFT code", "energy_above_hull_meV_per_atom": 42, "magnetic_order": "antiferromagnetic"}, "run_times": {"this_property": ["Our DFT code, r²SCAN single point with Bader charges (40 atoms, 108 k-points, spin-polarised): 3.6 min on 16 vCPUs (AMD EPYC)."]}}